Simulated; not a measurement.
{"formula": "SrAg2Ta2O7", "space_group": "Immm", "property": "phonon spectrum", "method": {"name": "harmonic phonons by finite displacements in r²SCAN", "program": "Our DFT code for the forces and phonopy 4.13 for the interpolation, with our own scripts for the force constants and sums", "known_error": "In our tests of r²SCAN, 11 of 136 crystals with a measured structure had an imaginary mode, and in 7 crystals whose lowest mode was at 20i to 73i cm⁻¹, VASP's lay within 9 cm⁻¹ of it."}, "notes": ["The LO–TO splitting is from Born charges and ε∞ found by perturbation theory in our DFT code with r²SCAN.", "The zone's boundary is listed only where a wave doubles the cell.", "A negative frequency is an imaginary one.", "Wavevectors q are in the reciprocal axes of the conventional cell.", "The values leave out spin–orbit coupling.", "The remaining notes are on the crystal's structure and ground state.", "r²SCAN puts Cu's and Ag's filled d levels too high, so such a compound's gap is typically 0.8 to 1.5 eV too narrow, and can close."], "caution": "Some of these results are doubtful; see the notes after them.", "values": {"has_imaginary_modes": null, "highest_frequency_cm-1": 913, "optical_frequencies_at_gamma_cm-1": [18, 23, 47, 64, 65, 88, 103, 114, 115, 120, 124, 124, 151, 163, 188, 193, 201, 220, 256, 266, 288, 295, 298, 299, 300, 427, 524, 549, 553, 570, 574, 761, 761], "frequencies_at_zone_boundary_cm-1": {"q = (1/2, 1/2, 0)": [-5, -4, 18, 33, 89, 91, 102, 103, 108, 127, 130, 134, 140, 175, 188, 212, 216, 229, 241, 274, 291, 307, 344, 353, 373, 434, 438, 440, 450, 484, 592, 594, 604, 605, 904, 913], "q = (0, 0, 1)": [16, 19, 24, 26, 41, 65, 66, 69, 86, 106, 106, 124, 124, 149, 149, 160, 162, 165, 182, 207, 231, 241, 258, 266, 288, 303, 323, 420, 427, 549, 553, 570, 574, 729, 747, 769], "q = (0, 1/2, 1/2)": [30, 36, 65, 67, 85, 87, 88, 96, 112, 114, 123, 142, 148, 177, 191, 210, 211, 215, 254, 259, 290, 294, 324, 328, 345, 352, 378, 380, 473, 523, 524, 551, 615, 623, 852, 863], "q = (1/2, 0, 1/2)": [37, 46, 64, 65, 85, 89, 91, 92, 112, 113, 114, 134, 137, 188, 202, 207, 208, 235, 249, 261, 282, 305, 323, 327, 344, 350, 370, 373, 475, 519, 520, 546, 612, 622, 857, 867]}, "dispersion_cm-1": {"(ζ, 0, 0)": {"ζ = 0": [0, 0, 0, 18, 26, 47, 64, 65, 88, 114, 115, 120, 124, 124, 151, 163, 188, 193, 193, 220, 256, 266, 288, 291, 298, 299, 300, 399, 427, 524, 549, 553, 570, 753, 761, 761], "ζ = 1/12*": [-12, 18, 20, 31, 49, 54, 64, 75, 99, 114, 115, 123, 125, 129, 155, 163, 197, 199, 203, 224, 249, 265, 273, 297, 300, 304, 309, 393, 435, 523, 547, 558, 568, 733, 767, 780], "ζ = 1/2*": [39, 44, 64, 65, 87, 89, 91, 91, 112, 114, 116, 134, 136, 190, 196, 207, 209, 231, 261, 262, 275, 305, 323, 327, 345, 350, 370, 373, 475, 519, 519, 546, 612, 622, 857, 867], "ζ = 1": [16, 19, 24, 26, 41, 65, 66, 69, 86, 106, 106, 124, 124, 149, 149, 160, 162, 165, 182, 207, 231, 241, 258, 266, 288, 303, 323, 420, 427, 549, 553, 570, 574, 729, 747, 769]}, "(0, ζ, 0)": {"ζ = 0": [0, 0, 0, 18, 23, 49, 64, 65, 88, 103, 114, 115, 124, 124, 151, 163, 188, 193, 201, 220, 256, 266, 288, 295, 298, 298, 300, 400, 427, 524, 549, 553, 574, 748, 761, 761], "ζ = 1/2*": [32, 33, 65, 67, 85, 88, 88, 96, 112, 114, 125, 142, 147, 177, 191, 210, 210, 215, 244, 278, 284, 289, 324, 328, 346, 352, 378, 380, 473, 523, 524, 551, 615, 623, 852, 863], "ζ = 5/6*": [-14, 36, 38, 43, 63, 67, 84, 104, 106, 113, 122, 127, 140, 157, 167, 172, 177, 209, 233, 237, 239, 249, 269, 280, 299, 304, 338, 403, 444, 547, 551, 567, 569, 694, 786, 787], "ζ = 1": [16, 19, 24, 26, 41, 65, 66, 69, 86, 106, 106, 124, 124, 149, 149, 160, 162, 165, 182, 207, 231, 241, 258, 266, 288, 303, 323, 420, 427, 549, 553, 570, 574, 729, 747, 769]}, "(0, 0, ζ)": {"ζ = 0": [0, 0, 0, 18, 23, 47, 64, 65, 103, 114, 115, 118, 120, 124, 124, 151, 164, 188, 193, 201, 220, 256, 266, 288, 295, 298, 299, 419, 427, 549, 553, 570, 574, 723, 761, 761], "ζ = 1/2*": [14, 16, 18, 23, 41, 44, 65, 66, 105, 106, 108, 124, 124, 126, 136, 156, 164, 183, 186, 205, 224, 248, 266, 274, 288, 300, 316, 420, 427, 549, 553, 570, 574, 725, 753, 767], "ζ = 1": [16, 19, 24, 26, 41, 65, 66, 69, 86, 106, 106, 124, 124, 149, 149, 160, 162, 165, 182, 207, 231, 241, 258, 266, 288, 303, 323, 420, 427, 549, 553, 570, 574, 729, 747, 769]}}, "density_of_states": {"bin_width_cm-1": 50, "percent_of_modes": [6, 11, 15, 12, 11, 8, 6, 5, 3, 3, 3, 6, 2, 1, 0, 1, 2, 3, 0], "percent_imaginary": 1.3}, "mean_frequency_cm-1": null, "zero_point_energy_meV_per_atom": null, "vibrational_entropy_J_per_K_mol_atoms": null, "isochoric_heat_capacity_J_per_K_mol_atoms": null}, "structure": {"cell": {"a": 3.959, "b": 3.968, "c": 21.188}, "sites": [["Ag", "4i", 0, 0, 0.2464], ["Sr", "2b", 0, 0.5, 0.5], ["Ta", "4j", 0.5, 0, 0.4023], ["O", "2d", 0.5, 0, 0.5], ["O", "4i", 0, 0, 0.0884], ["O", "4i", 0, 0, 0.4119], ["O", "4j", 0.5, 0, 0.3127]], "relaxed_in": "r²SCAN", "starting_structure": "a calculated one from the Alexandria database"}, "ground_state": {"method": "r²SCAN", "program": "our DFT code", "energy_above_hull_meV_per_atom": 56, "magnetic_order": "none"}, "notes_on_the_results": {"notes": ["The force constants are from frozen waves at 5 distinct wavevectors, on a superlattice that is at least 7 Å across. One more wave was calculated, where the interpolation was imaginary. 2 further waves were calculated apart, and the interpolation doesn't use them.", "It isn't settled whether any mode is imaginary. The lowest calculated mode is 5i cm⁻¹ at q = (1/2, 1/2, 0). That mode's stiffness is within the calculation's noise of zero. It has 100% of its kinetic energy on Ag. Ag moves furthest.", "The optical frequencies at Γ are without the shift of the longitudinal modes, which takes none above the highest.", "The sums over the modes don't count as values, since they need every mode to be real, which is in doubt. With every imaginary mode, which is 1.3% of all, taken as a real one of the same size, the sums over the zone give a mean frequency of 287 cm⁻¹, a zero-point energy of 53.5 meV per atom, and at 298 K an entropy of 27.6 and a heat capacity of 20.5 J/(K·mol of atoms). The lowest gap in the spectrum runs from 475 to 484 cm⁻¹.", "The dispersion's lines are in the reciprocal axes of the conventional cell, and run from Γ up to the wave that doubles the primitive cell. A point with * is interpolated, which is least sure for the lowest branches, and can make a real mode imaginary. At ζ = 0 the longitudinal modes have their shift for that direction. On a superlattice under 10 Å across, a low mode with * can be off by half or more, as one was in our test of HfVGe. A mode with * that lies below the lowest calculated one may be the interpolation's own error. Here the interpolation may well make the lowest modes too soft."]}, "run_times": {"this_property": ["Our DFT code, r²SCAN single point, 4 runs (12 atoms): from 13 s (144 k-points) to 33 s (160 k-points) on 4 vCPUs (AMD EPYC), summing to 82 s.", "Our DFT code, r²SCAN single point, 101 runs: from 10 s (12 atoms, 200 k-points) to 4.7 min (72 atoms, 30 k-points) on 16 vCPUs, summing to 64 min.", "Our DFT code, r²SCAN DFPT permittivity and Born charges with their ground state (12 atoms, 96 k-points, further k-points of its own for the field's response): 37 s on 16 vCPUs (AMD EPYC).", "phonopy, phonon spectrum and thermal properties from given force constants (12 atoms): 18 s on 4 vCPUs (Intel Xeon).", "phonopy, phonon density of states from given force constants (12 atoms): 8 s on 4 vCPUs (Intel Xeon).", "phonopy, phonon dispersion from given force constants (12 atoms): 3 s on 4 vCPUs (Intel Xeon).", "Together these used 17 vCPU-hours."]}}